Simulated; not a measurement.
{"formula": "MgTiO3", "space_group": "R-3", "property": "the cohesive energy", "method": {"name": "diffusion Monte Carlo on cohesion, starting from the crystal as relaxed in r²SCAN", "program": "QMCPACK 4.4.0; Quantum ESPRESSO 7.5", "as_run": ["QMCPACK calculated the energy by diffusion Monte Carlo, with the nodes of LDA's orbitals, for the structure that r²SCAN relaxed, and moved no atom."], "by_quantity": ["cohesive energy: diffusion Monte Carlo"], "in_general": "Fixed-node diffusion Monte Carlo on LDA's orbitals with ccECP pseudopotentials, extrapolated from two supercells and two time steps, without vibrations or spin–orbit coupling. In our tests this set-up missed twelve simple crystals' measurements without zero-point energy (Goldzak et al., 2022) by 0.05 eV per atom on average and 0.12 at most. r²SCAN's average was 0.06. This set-up missed some compounds of Ti or later groups' metals by up to 0.8. Quantum ESPRESSO gives the crystal's orbitals and size corrections, and QMCPACK its energy. The free atoms are QMCPACK's on PySCF's orbitals, or PySCF's alone for H, Li, Be, Na and Mg. Our own scripts extrapolate the energies.", "caveats": ["In our tests, compounds of Ti were bound too weakly, by up to 0.8 eV for each such atom, so the cohesive energy of MgTiO₃ may be up to 0.16 eV per atom too low, beyond its error.", "The error is that of the walks' statistics and of the extrapolation from two supercells to an endless crystal, with an allowance for the fixed nodes and the pseudopotentials. That allowance, 0.06 eV per atom, mostly cancels between two forms of one formula. But a run scatters by about 0.02, or about its statistical error where that is larger, and such scatter doesn't cancel."]}, "notes": ["QMCPACK calculated the energy by diffusion Monte Carlo, with the nodes of LDA's orbitals, for the structure that r²SCAN relaxed, and moved no atom.", "The error is that of the walks' statistics and of the extrapolation from two supercells to an endless crystal, with an allowance for the fixed nodes and the pseudopotentials. That allowance, 0.06 eV per atom, mostly cancels between two forms of one formula. But a run scatters by about 0.02, or about its statistical error where that is larger, and such scatter doesn't cancel. The statistical error is a chosen aim, which longer walks would lower."], "caution": "Some of these results are doubtful; see the notes after them.", "values": {"cohesive_energy_by_diffusion_Monte_Carlo_in_eV_per_atom": 6.04, "correction_by_diffusion_Monte_Carlo_to_the_cohesive_energy_in_eV_per_atom": null}, "structure": {"cell": {"a": 5.054, "c": 13.879}, "sites": [["Mg", "6c", 0, 0, 0.1454], ["Ti", "6c", 0, 0, 0.356], ["O", "18f", 0.0177, 0.3717, 0.92]], "relaxed_in": "r²SCAN", "starting_structure": "a measured one from the Crystallography Open Database"}, "notes_on_the_results": {"notes": ["Cohesive energy by diffusion Monte Carlo: 6.04 ± 0.09 eV per atom, from free atoms with the same pseudopotentials, without zero-point motion.", "r²SCAN itself gives 6.22 eV per atom. The difference, −0.18, doesn't count as a correction, since this set-up may have a larger error for such a compound.", "The walks were in supercells of 10 and 40 atoms at a time step of 0.025 Ha⁻¹, and in the smaller at 0.05 too. Their cohesive energies were first corrected in LDA, by −0.115 and +0.001 eV per atom for their k-points, and by −0.790 and −0.197 for their size, after Kwee, Zhang and Krakauer (2008). The extrapolation to an endless crystal then changes the larger's by +0.044, and that to no time step by −0.056. The walks' statistics alone give an error of 0.032. In our tests, compounds of Ti were bound too weakly, by up to 0.8 eV for each such atom, so the cohesive energy of MgTiO₃ may be up to 0.16 eV per atom too low, beyond its error."], "on_the_method": {"uncertainty_of_the_calculation": {"cohesive energy": "0.09 eV per atom"}}}, "run_times": {"this_calculation": ["Quantum ESPRESSO, LDA ground states without and with the KZK finite-size correction (10 atoms, 144 k-points, 500 Ry cutoff): 14 min on 16 vCPUs (AMD EPYC)."]}}